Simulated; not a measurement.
{"material": "amorphous C₄₂Si₃₅H₂₃ at 2.383 g/cm³", "nominal_atomic_percent": {"C": 42.0, "H": 23.0, "Si": 35.0}, "how_its_cells_were_made": "Learned potentials (NEPs) cooled 6 melts of about 122 atoms (starting temperature 3800 to 3900 K) at 8.2 to 33 K/ps, at the stated density. Of several coolings of each, the amorphous one of lowest energy was annealed by the learned potential PET-MAD. The amorphous ones were 6 from the NEP fitted to PBEsol. VASP, in r²SCAN+rVV10 without spin, then relaxed each glass's atoms at 0 K. Springs hindered gas molecules from forming while it was hot. The density is an input. So fast a quench leaves far more dangling bonds than a real film has, and the composition may really crystallise or unmix.", "cell": "Number 1 of 6. One cell's values scatter about the glass's.", "atoms_in_the_cell": {"C": 51, "H": 28, "Si": 42}, "structure": {"method": "A learned potential's quench, last relaxed in r²SCAN+rVV10 by our DFT code.", "cubic_cell_side_angstrom": 10.825, "positions_angstrom": {"C": [[10.68, 0.4, 5.0], [6.45, 7.15, 10.04], [5.12, 6.79, 6.35], [2.21, 3.08, 9.46], [7.2, 8.87, 1.69], [1.21, 1.04, 7.85], [2.93, 5.56, 0.25], [2.6, 7.05, 3.93], [2.87, 0.37, 10.82], [2.86, 4.08, 2.88], [7.96, 7.0, 3.73], [3.31, 4.45, 5.87], [5.59, 0.35, 2.4], [9.88, 7.32, 1.36], [7.5, 5.18, 7.86], [10.2, 5.95, 6.67], [5.2, 5.62, 3.58], [6.84, 3.73, 10.07], [2.49, 6.15, 8.21], [7.85, 0.87, 4.47], [10.1, 2.29, 2.64], [1.88, 6.27, 1.17], [2.5, 3.2, 6.29], [5.24, 8.7, 4.05], [5.76, 10.34, 10.27], [10.48, 6.62, 9.27], [8.94, 0.6, 7.6], [4.7, 4.77, 8.74], [8.04, 10.1, 4.68], [9.88, 3.4, 8.64], [10.63, 0.94, 10.46], [4.46, 1.8, 8.65], [4.84, 6.09, 2.11], [4.21, 8.63, 1.22], [4.74, 2.86, 0.91], [10.75, 9.05, 7.28], [5.07, 2.44, 4.58], [7.93, 1.16, 0.53], [7.92, 8.11, 7.18], [10.45, 8.15, 4.55], [1.25, 8.22, 7.03], [8.88, 9.29, 9.97], [9.9, 10.15, 2.12], [7.13, 3.65, 7.36], [7.96, 5.91, 4.97], [10.5, 5.27, 3.49], [1.11, 8.74, 10.07], [6.03, 10.55, 7.04], [3.79, 9.05, 8.87], [9.51, 3.16, 5.61], [7.7, 4.24, 2.09]], "H": [[2.56, 5.17, 5.5], [5.16, 9.31, 4.96], [2.38, 3.11, 2.72], [3.08, 10.26, 3.16], [6.19, 9.39, 9.95], [7.62, 1.31, 5.45], [5.73, 0.55, 6.38], [5.32, 9.74, 6.85], [3.62, 9.94, 8.25], [6.84, 3.72, 6.31], [0.15, 9.92, 1.97], [5.55, 7.45, 9.47], [0.88, 0.58, 4.67], [9.32, 3.27, 9.59], [3.65, 6.35, 10.77], [5.01, 7.75, 6.87], [7.72, 5.0, 1.29], [1.45, 3.48, 6.45], [2.41, 2.47, 5.47], [7.87, 3.59, 9.76], [4.7, 8.6, 8.49], [6.96, 1.4, 8.83], [4.19, 1.77, 4.62], [9.23, 6.5, 1.0], [5.4, 2.56, 5.61], [1.6, 0.21, 8.46], [2.06, 9.57, 4.84], [4.44, 2.24, 1.76]], "Si": [[2.31, 8.06, 8.59], [10.68, 0.11, 6.88], [3.98, 4.55, 1.41], [2.75, 2.19, 7.85], [7.77, 10.04, 6.61], [0.51, 7.13, 0.19], [5.72, 3.2, 8.59], [1.5, 8.21, 5.04], [4.52, 7.05, 4.57], [9.63, 4.92, 5.25], [7.01, 5.43, 3.46], [4.02, 9.79, 10.59], [0.81, 6.46, 7.65], [9.65, 1.84, 4.38], [2.9, 4.8, 9.43], [6.24, 1.3, 3.67], [1.6, 5.49, 3.0], [9.67, 1.08, 1.38], [9.5, 3.91, 2.63], [7.05, 6.47, 6.52], [0.51, 2.27, 9.21], [6.68, 10.65, 1.05], [10.39, 8.55, 9.07], [5.84, 7.61, 1.09], [9.71, 7.8, 6.33], [4.18, 4.12, 4.22], [4.0, 5.57, 7.22], [7.1, 8.72, 3.61], [1.27, 10.58, 10.56], [5.77, 0.52, 8.72], [6.73, 2.85, 0.81], [9.45, 5.27, 8.27], [3.57, 2.02, 10.36], [9.77, 6.99, 3.23], [3.22, 7.29, 2.08], [9.83, 9.87, 4.06], [7.8, 8.11, 9.07], [8.82, 2.6, 7.23], [8.94, 8.88, 1.07], [6.36, 5.38, 9.38], [4.43, 9.81, 2.72], [8.95, 0.38, 9.66]]}}, "density": {"method": "It's an input.", "g_per_cm3": 2.38}, "pressure": {"method": "The static pressure at that density, in r²SCAN+rVV10 by our DFT code.", "known_error": "It was within 1.5 GPa of VASP's in 19 films. It depends on the quench, and isn't a prediction of a deposited film's stress.", "gpa": -4.8}, "thermal_conductivity": {"method": "Calculated by the harmonic theory of Allen and Feldman, in r²SCAN+rVV10 without spin, by our plane-wave PAW DFT code. That relaxed the cell's atoms again at its volume, to 0.003 eV/Å, and found its force constants by perturbation theory, at 500 eV and the k-point (¼, ¼, ¼). They were interpolated to 4×4×4 wavevectors, with the long-ranged forces of the Born charges. A mode's diffusivity sums its couplings to the others by the heat flux, and we gave that sum's delta function a Gaussian's standard deviation of 1.8 meV, which is four spacings of the lower half of the modes. The modes have Bose–Einstein statistics, and the structure is frozen at every temperature. Anharmonicity, the long free paths of sound waves, any electrons' heat and a film's interfaces are left out.", "known_error": "It failed its check, and can read far too low. For 17 films of silicon nitride, silicon and carbon at room temperature, it gave a median 0.7 of the measured value, and 0.4 to 1.0 for eight in ten. It told them apart no better than one constant does. Hydrogenated silicon came out at a third of the measured value, and a bulk diamond-like carbon at under a tenth. Three carbon films read 0.8 to 1.5 at room temperature, and 0.4 to 0.9 at 100 K.", "cautions": ["Some of these results are doubtful; see the notes after them."], "at_300_k_w_per_m_k": 1.11, "along_x_y_and_z_at_300_k_w_per_m_k": [1.05, 1.1, 1.17], "by_temperature_w_per_m_k": {"100 K": 0.452, "150 K": 0.706, "200 K": 0.888, "250 K": 1.02, "300 K": 1.11, "400 K": 1.23, "500 K": 1.29, "600 K": 1.34}, "notes_on_the_results": {"cautions": ["In this cell, halving or doubling the Gaussian changes the value at 300 K by 10%.", "In this cell, halving or doubling the Gaussian changes the value at 100 K by 23%."]}}, "dielectric_response": {"method": "Perturbation theory in r²SCAN+rVV10 by our DFT code, on a shifted 2×2×2 mesh, with the ions' part from the harmonic modes at Γ. One soft mode can dominate that part in a cell.", "known_error": "These weren't checked against measurements, and defect levels in a quenched cell's gap can inflate them. In 16 cells the electronic constant was a median 7% above that of a method in VASP, and the static one 11%.", "electronic_dielectric_constant": 6.07, "static_dielectric_constant": 8.9, "mean_born_charges_e": {"C": -2.08, "H": -0.07, "Si": 2.58}}, "run_times": ["r²SCAN+rVV10 relaxation, perturbation theory with a field and Allen–Feldman sums in our DFT code (121 atoms): 671 s on 16 vCPUs (AMD EPYC)."]}